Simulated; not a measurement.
{"formula": "Ni3Zn2", "space_group": "Fdd2", "property": "magnetic ground state among collinear orders", "method": {"name": "r²SCAN", "program": "dft", "known_error": "On metals of V to Ni other than oxides and halides in our tests, it told rightly whether a magnet has a net moment or is an antiferromagnet in 82 of 96, made strong magnets' net moments 14% too large on average, and gave moments to 13 of 22 that have no magnetic order. Its competing phases and elements may have used any of our builds. Put on one zero, their energies agreed within 0.13 meV per atom in nine of ten, but about one magnetic run in fifty ended in another state."}, "notes": ["The moments are spins alone, and a site's is that within a sphere whose radius is about 0.4 of its atom's shortest bond.", "A label such as Ni1 counts that element's sites, in the structure's order.", "Plain r²SCAN's moments in the antiferromagnetic metals that we tested were about right where the measured ones are large, but 1 to 2 μB too high where those are about 2 μB or less. Plain r²SCAN also gives moments, small or large, to many metals that have no magnetic order."], "caution": "Some of these results are doubtful; see the notes after them.", "values": {"magnetic_order": "antiferromagnetic", "kind_of_order_is_decided_in_this_method": false, "net_moment_μB_per_formula_unit": 0.0, "site_moments_μB": {"Ni1": [0.26, -0.26], "Ni2": [0.14, -0.14]}, "list_of_orders": [{"order": "the ground state's order (spins opposed in all of the Ni1–Ni1 pairs at 3.86 Å)", "energy_meV_per_magnetic_atom": -1.0}, {"order": "no moments", "energy_meV_per_magnetic_atom": 0}]}, "structure": {"cell": {"a": 8.497, "b": 12.097, "c": 4.464}, "sites": [["Ni", "8a", 0, 0, 0], ["Ni", "16b", 0.0362, 0.0985, 0.4729], ["Zn", "16b", 0.025, 0.1998, 0.9492]], "relaxed_in": "r²SCAN", "starting_structure": "a calculated one from the Alexandria database"}, "ground_state": {"method": "r²SCAN", "program": "dft", "energy_above_hull_meV_per_atom": 108}, "notes_on_the_results": {"notes": ["By their coarse meshes of k-points, the list's energies can be several meV off.", "The magnetic order is undecided, since the lowest states are too close to rank with confidence. The values are for one of them. Spins are parallel out to 2.46 Å, and opposed in all of the Ni2–Ni2 pairs at 2.48 Å and in none of the Ni1–Ni2 pairs at 2.66 Å. The spins form alternating (001) layers, 1.1 Å apart. Only some starts reach its moments, and DFT often gives such a metal moments that the real one lacks, so this one's may not be real.", "This is the lowest state found from 13 collinear starts. The list's distances and energies, per Ni, are from rougher runs with fewer k-points, on the structure relaxed from parallel spins. With the two compared states relaxed and with the full k-points, this state lies 1.3 meV per Ni below the state without moments."]}}